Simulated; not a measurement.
{"formula": "Ti3CO2", "space_group": "Fddd", "property": "surface energy and work function", "of": {"face": "(0 0 1)", "termination": "half a plane of Ti2O2, with Ti2CO at 1.55 Å beneath it as cut"}, "method": {"name": "r²SCAN on a slab", "program": "dft", "known_error": "In our r²SCAN tests, work functions were 0.2 eV too low on average and up to 0.7 (37 faces of 16 crystals), and five elements' mean surface energies within 21% of measurement; compounds' are untested."}, "notes": ["The surface stress is rough: in our test on one face of a metal, it went from 0.8 to 1.9 N/m with the mesh and the thickness.", "The cut leaves half of one plane on each side, and a face that ends in a whole plane can have very different values.", "The cut breaks 30.5 Ti–O (2.15 to 2.23 Å), 7.6 Ti–C (2.06 Å) and 3.8 Ti–Ti (2.78 Å) bonds per nm², for the two new faces together.", "The slab is bare and stoichiometric. A learned potential (PET-OMat) chose its cut and starting positions, from which r²SCAN relaxed it. A reconstruction may have been missed, and no other thickness was tried."], "structure": {"origin_choice": 2, "cell": {"a": 6.103, "b": 8.594, "c": 18.168}, "sites": [["Ti", "16e", 0.3524, 0.125, 0.125], ["Ti", "32h", 0.114, 0.3645, 0.2117], ["C", "16g", 0.125, 0.125, 0.0414], ["O", "16g", 0.125, 0.125, 0.376], ["O", "16g", 0.125, 0.125, 0.5431]], "relaxed_in": "r²SCAN", "starting_structure": "a calculated one from the Alexandria database", "slab": {"atoms": 48, "thickness_A": 18.2, "surface_cell": {"a": 5.27, "b": 5.27, "gamma": 109.2}}}, "values": {"surface_energy_J_per_m2": 2.05, "work_function_eV": 2.88, "tensile_surface_stress_averaged_over_directions_N_per_m": 1.1, "outer_atoms_move_out_from_slab_middle_A": {"Ti": -0.31, "O": -0.19}}, "ground_state": {"method": "r²SCAN", "program": "dft", "energy_above_hull_meV_per_atom": 51, "magnetic_order": "none"}, "notes_on_the_results": {"notes": ["Another cut of this face gives 2.3 J/m², as the mean of its two sides."]}, "run_times": {"this_property": ["The learned potential PET-OMat, first guess at the structure, which DFT may not use (24 atoms): 10 s on 4 vCPUs (AMD EPYC).", "The learned potential PET-OMat, screening and relaxations of candidate slabs, 4 runs: from 54 s (at most 112 atoms, 1 face) to 2.4 min (at most 112 atoms, 10 faces) on 16 vCPUs (AMD EPYC), summing to 6.7 min.", "r²SCAN relaxation in a fixed cell (72 atoms, 24 k-points, cell with vacuum, 7 steps): 75 s on 16 vCPUs (AMD EPYC).", "r²SCAN single point (72 atoms, 54 k-points, cell with vacuum): 75 s on 16 vCPUs (AMD EPYC).", "r²SCAN single point (24 atoms, 864 k-points): 4 s on one H100 GPU.", "r²SCAN relaxation in a fixed cell, 3 runs (cell with vacuum): from 88 s (48 atoms, 49 k-points, 6 steps) to 3.3 min (72 atoms, 28 k-points, 7 steps) on 16 vCPUs (Intel Xeon), summing to 6.5 min.", "r²SCAN single point, 5 runs: from 56 s (24 atoms, 968 k-points) to 4.3 min (72 atoms, 66 k-points, cell with vacuum) on 16 vCPUs (Intel Xeon), summing to 12 min.", "Together these used 7.3 vCPU-hours and 4 s of an H100.", "These runs were for 4 cuts of its faces together."]}}